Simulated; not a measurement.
{"material": "amorphous Co₅₀Nb₂₀Ni₁₅Si₁₅", "nominal_atomic_percent": {"Co": 50.0, "Nb": 20.0, "Ni": 15.0, "Si": 15.0}, "how_its_cells_were_made": "The learned potential PET-OMat-S 1.0 cooled 4 melts of about 100 atoms (starting temperature 2000 to 2300 K) at 22 to 25 K/ps, with its pressure corrected to DFT's, to 45% of their starting temperature, and then to 300 K in a few ps. VASP, in r²SCAN at one k-point, with collinear spin from a ferromagnetic start, then relaxed each glass's atoms and volume at 0 K. So fast a quench leaves more disorder than a real glass has, and the composition may really crystallise or unmix.", "cell": "Number 3 of 4. One cell's values scatter about the glass's.", "atoms_in_the_cell": {"Co": 50, "Nb": 20, "Ni": 15, "Si": 15}, "structure": {"method": "A learned potential's quench, relaxed in r²SCAN by VASP.", "cubic_cell_side_angstrom": 10.694, "positions_angstrom": {"Co": [[10.34, 0.95, 6.44], [5.11, 10.47, 5.51], [10.2, 4.85, 5.49], [7.96, 4.41, 0.2], [0.19, 4.12, 3.19], [5.53, 5.67, 4.63], [2.12, 1.75, 6.2], [8.33, 8.29, 3.46], [1.51, 7.96, 0.12], [8.86, 5.83, 7.18], [5.08, 0.08, 3.02], [0.42, 8.85, 3.85], [0.78, 3.45, 7.41], [7.13, 0.43, 10.23], [1.45, 3.72, 9.99], [6.72, 1.98, 8.2], [2.16, 2.74, 3.73], [3.45, 6.71, 4.48], [1.85, 9.92, 5.93], [10.57, 1.94, 8.98], [3.87, 8.62, 5.99], [3.54, 10.54, 7.58], [7.21, 10.44, 3.99], [3.29, 6.56, 6.82], [8.52, 8.05, 7.36], [2.62, 4.58, 8.02], [7.52, 7.09, 5.22], [6.75, 9.09, 6.38], [9.14, 6.02, 3.49], [4.77, 8.38, 8.19], [3.02, 9.57, 3.82], [5.92, 7.11, 0.25], [4.28, 3.62, 4.72], [10.67, 9.01, 7.21], [4.09, 6.17, 8.99], [0.71, 6.39, 3.8], [4.77, 1.18, 9.27], [7.31, 0.84, 6.25], [0.32, 9.94, 9.73], [6.03, 2.81, 10.62], [2.5, 2.08, 8.61], [1.23, 0.45, 4.12], [3.47, 2.4, 0.09], [0.62, 6.21, 7.3], [7.19, 4.24, 8.27], [1.18, 1.45, 0.16], [6.98, 6.46, 2.71], [10.15, 3.25, 0.61], [5.93, 4.77, 1.49], [2.81, 0.84, 2.11]], "Nb": [[8.88, 10.64, 8.33], [9.83, 4.69, 9.16], [2.3, 7.53, 2.38], [9.27, 9.9, 5.21], [3.53, 5.1, 0.45], [10.06, 7.59, 9.41], [4.48, 2.91, 2.36], [8.57, 2.21, 4.42], [6.75, 9.21, 1.56], [8.96, 2.97, 7.05], [10.57, 1.72, 2.54], [0.29, 5.59, 1.14], [2.19, 8.33, 8.24], [7.45, 1.66, 1.88], [2.09, 4.69, 5.46], [2.85, 10.46, 10.18], [0.87, 9.95, 1.58], [6.17, 6.56, 7.25], [4.53, 2.04, 6.82], [5.53, 8.33, 4.06]], "Ni": [[3.62, 1.2, 4.48], [4.56, 3.57, 8.92], [4.6, 6.64, 2.27], [6.56, 3.28, 5.98], [10.05, 7.86, 1.71], [3.99, 9.24, 1.57], [2.67, 5.01, 2.89], [6.72, 3.85, 3.52], [9.92, 7.32, 5.49], [5.26, 9.56, 10.16], [9.54, 0.88, 0.29], [7.76, 6.38, 9.3], [7.37, 8.73, 9.39], [4.71, 4.66, 6.84], [9.17, 10.29, 2.48]], "Si": [[1.52, 6.01, 9.47], [0.33, 2.69, 5.1], [8.98, 9.49, 0.24], [7.9, 4.89, 5.26], [5.92, 5.11, 9.87], [8.3, 6.72, 0.79], [5.95, 1.76, 4.37], [3.77, 7.83, 10.48], [8.71, 4.06, 2.31], [6.03, 10.41, 8.07], [5.11, 0.73, 0.85], [8.34, 2.43, 9.79], [1.55, 7.66, 5.59], [1.23, 0.24, 7.94], [1.84, 3.27, 1.55]]}}, "density": {"method": "The volume that VASP's r²SCAN gave after the learned potential's quench.", "known_error": "Against 31 measured amorphous metals it was 3% high on average, and its root-mean-square error in a change was 9%.", "g_per_cm3": 8.29}}